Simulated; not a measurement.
{"formula": "TlSnS3", "space_group": "P-1", "property": "effective masses", "method": {"name": "r²SCAN+rVV10 without spin–orbit coupling or phonons, as the bare bands' conductivity masses, averaged over each edge's carriers at 300 K", "program": "The DFT code and BoltzTraP2 26.3.1", "known_error": "In our tests against HSE06 with spin–orbit coupling, r²SCAN's mean masses were 8% off for the electrons of 12 semiconductors and 13% off for the holes of nine, which were mostly too light."}, "notes": ["A carrier's mass is the harmonic mean over directions.", "The distance to the next band is the least at one k-point, among the states within 0.1 eV of the edge.", "Spin–orbit coupling on its heavy atoms can change the masses markedly.", "Coordinates of k are in the reciprocal axes of the conventional cell.", "The remaining notes are on the crystal's structure and ground state.", "The gap in r²SCAN+rVV10 is typically 20 to 30% too narrow, by our tests."], "values": {"electron_mass_mₑ": 0.61, "electron_masses_by_direction_mₑ": {"at 20° from [111]": 0.36, "at 15° from a": 0.84, "at 14° from [01−1]": 0.98}, "electron_density_of_states_mass_mₑ": 0.96, "effective_density_of_conduction_states_at_300_K_per_cm3": 2.4e+19, "conduction_bottom_at": "near k = (0.01, 0.37, −0.34)", "distance_to_the_next_conduction_band_eV": 0.8, "hole_mass_mₑ": 1.4, "hole_masses_by_direction_mₑ": {"at 19° from c": 0.66, "at 14° from the normal to the ac plane": 2.2, "at 24° from the normal to the bc plane": 4.4}, "hole_density_of_states_mass_mₑ": 2.6, "effective_density_of_valence_states_at_300_K_per_cm3": 1.1e+20, "valence_top_at": "near k = (0.26, −0.62, 0.1)", "distance_to_the_next_valence_band_eV": 0.36}, "structure": {"cell": {"a": 6.608, "b": 6.258, "c": 7.993, "alpha": 115.37, "beta": 95.74, "gamma": 113.25}, "sites": [["Tl", "2i", 0.101, 0.1679, 0.3563], ["Sn", "2i", 0.3065, 0.613, 0.0809], ["S", "2i", 0.0304, 0.4775, 0.7807], ["S", "2i", 0.3513, 0.231, 0.0454], ["S", "2i", 0.4304, -0.0421, 0.6006]], "relaxed_in": "r²SCAN+rVV10", "starting_structure": "a calculated one, made by putting other elements into a structure from the Materials Project or the Crystallography Open Database and relaxing it with the learned potential PET-OMat"}, "ground_state": {"method": "r²SCAN+rVV10", "program": "dft", "energy_above_hull_meV_per_atom": 30, "magnetic_order": "none"}, "run_times": {"this_property": ["r²SCAN+rVV10 single point with band energies, 5 runs (10 atoms, 48 k-points): from 5 s (bands at 122 k-points) to 19 s (bands at 320 k-points) on 16 vCPUs, summing to 66 s.", "r²SCAN+rVV10 single point with band energies (10 atoms, 48 k-points, bands at 2 k-points): 14 s on 4 vCPUs (Intel Xeon).", "BoltzTraP2, band interpolation and Boltzmann transport (10 atoms, 3 bands, 608 irreducible k-points): 11 s on 4 vCPUs (AMD EPYC).", "Together these used 19 vCPU-minutes."]}}